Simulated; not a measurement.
{"formula": "Na3Sc2InS6", "space_group": "C2/m", "property": "effective masses", "method": {"name": "r²SCAN without spin–orbit coupling or phonons, as the bare bands' conductivity masses, averaged over each edge's carriers at 300 K", "program": "The DFT code and BoltzTraP2 26.3.1", "known_error": "In our tests against HSE06 with spin–orbit coupling, r²SCAN's mean masses were 8% off for the electrons of 12 semiconductors and 13% off for the holes of nine, which were mostly too light."}, "notes": ["A carrier's mass is the harmonic mean over directions.", "The distance to the next band is the least at one k-point, among the states within 0.1 eV of the edge.", "Spin–orbit coupling on its heavy atoms can change the masses markedly.", "Coordinates of k are in the reciprocal axes of the conventional cell.", "The remaining notes are on the crystal's structure and ground state.", "The gap in r²SCAN is typically 20 to 30% too narrow, by our tests."], "structure": {"cell": {"a": 6.553, "b": 11.349, "c": 6.95, "beta": 108.32}, "sites": [["Na", "2a", 0, 0, 0], ["Na", "4g", 0, 0.3349, 0], ["Sc", "4h", 0, 0.1669, 0.5], ["In", "2d", 0, 0.5, 0.5], ["S", "4i", 0.2354, 0, 0.7189], ["S", "8j", 0.2418, 0.3313, 0.719]], "relaxed_in": "r²SCAN", "starting_structure": "a calculated one from the Alexandria database"}, "values": {"electron_mass_mₑ": 0.8, "electron_masses_by_direction_mₑ": {"along b": 0.55, "at 2° from a": 0.56, "at 2° from the normal to the ab plane": 7.3}, "electron_density_of_states_mass_mₑ": 1.8, "effective_density_of_conduction_states_at_300_K_per_cm3": 6.2e+19, "conduction_bottom_at": "near k = (0.33, 1, −0.33)", "distance_to_the_next_conduction_band_eV": 0.62, "hole_mass_mₑ": 1.2, "hole_masses_by_direction_mₑ": {"along a": 0.82, "along b": 0.83, "normal to the ab plane": 6.2}, "hole_density_of_states_mass_mₑ": 2.3, "effective_density_of_valence_states_at_300_K_per_cm3": 8.9e+19, "valence_top_at": "Γ", "distance_to_the_next_valence_band_eV": 0.0}, "ground_state": {"method": "r²SCAN", "program": "dft", "energy_above_hull_meV_per_atom": 17, "magnetic_order": "none"}, "notes_on_the_results": {"notes": ["Two bands meet at the valence top, to within 5 meV."]}, "run_times": {"this_property": ["r²SCAN single point with band energies, 5 runs (12 atoms, 36 k-points): from 7 s (bands at 77 k-points) to 19 s (bands at 320 k-points) on 16 vCPUs, summing to 63 s.", "r²SCAN single point with band energies (12 atoms, 36 k-points, bands at 1 k-point): 7 s on 4 vCPUs (Intel Xeon).", "BoltzTraP2, band interpolation and Boltzmann transport (12 atoms, 4 bands, 603 irreducible k-points): 8 s on 4 vCPUs (AMD EPYC).", "Together these used 18 vCPU-minutes."]}}